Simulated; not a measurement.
{"formula": "Mn2Ni4GaAl", "space_group": "P4/mmm", "property": "surface energy and work function", "of": {"face": "(0 0 1)", "termination": "half a plane of MnGa, with 2 Ni at 1.56 Å beneath it as cut"}, "method": {"name": "r²SCAN on a slab", "program": "dft", "known_error": "In our r²SCAN tests on four faces of Fe and Ni, work functions were 0.25 to 1.0 eV too low, and Fe's mean surface energy matched measurement; other magnets' are untested."}, "notes": ["The slab was started in the crystal's magnetic order, and no other was tried at the face.", "The surface stress is rough: in our test on one face of a metal, it went from 0.8 to 1.9 N/m with the mesh and the thickness.", "The moments are sizes, for each element's outermost atoms, however deep those lie. Each is within a sphere whose radius is about 0.4 of its atom's shortest bond, so a change in that bond at the face changes the value by that alone.", "The cut leaves half of one plane on each side, and a face that ends in a whole plane can have very different values.", "The cut breaks 25.9 Mn–Ni (2.51 Å), 25.9 Ni–Ga (2.51 Å) and 13.0 Mn–Ga (2.78 Å) bonds per nm², for the two new faces together.", "The slab is bare and stoichiometric. A learned potential (PET-OMat) chose its cut and starting positions, from which r²SCAN relaxed it. A reconstruction may have been missed, and no other thickness was tried.", "The remaining notes are on the crystal's structure and ground state.", "r²SCAN can give a metal moments that are too large, or that the real one lacks, and can choose the wrong order."], "structure": {"cell": {"a": 3.927, "c": 6.223}, "sites": [["Mn", "1a", 0, 0, 0], ["Mn", "1d", 0.5, 0.5, 0.5], ["Ni", "4i", 0, 0.5, 0.2485], ["Ga", "1b", 0, 0, 0.5], ["Al", "1c", 0.5, 0.5, 0]], "relaxed_in": "r²SCAN", "starting_structure": "a calculated one from the Open Quantum Materials Database", "slab": {"atoms": 32, "thickness_A": 12.4, "surface_cell": {"a": 5.55, "b": 5.55, "gamma": 90.0}}}, "values": {"surface_energy_J_per_m2": 2.18, "work_function_eV": 4.08, "tensile_surface_stress_averaged_over_directions_N_per_m": 2.2, "outer_atoms_move_out_from_slab_middle_A": {"Mn": -0.13, "Ga": -0.26}, "moment_within_spheres_of_topmost_atoms_μB": {"Mn": 4.03, "Ni": 0.56}, "their_moment_within_spheres_in_the_crystal_μB": {"Mn": 3.67, "Ni": 0.63}}, "ground_state": {"method": "r²SCAN", "program": "dft", "energy_above_hull_meV_per_atom": 0, "magnetic_order": "ferromagnetic"}, "notes_on_the_results": {"notes": ["Another cut of this face gives 2.11 J/m², as the mean of its two sides."]}, "run_times": {"this_property": ["The learned potential PET-OMat, first guess at the structure, which DFT may not use (8 atoms): 10 s on 4 vCPUs (AMD EPYC).", "The learned potential PET-OMat, screening and relaxations of candidate slabs, 3 runs (at most 96 atoms): from 19 s (1 face) to 2.9 min (13 faces) on 16 vCPUs, summing to 3.6 min.", "r²SCAN relaxation in a fixed cell, 4 runs (spin-polarised, cell with vacuum): from 34 s (16 atoms, 100 k-points, 4 steps) to 97 s (48 atoms, 35 k-points, 4 steps) on 16 vCPUs, summing to 4.1 min.", "r²SCAN single point, 8 runs (spin-polarised): from 12 s (8 atoms, 2,156 k-points) to 2.0 min (48 atoms, 70 k-points, cell with vacuum) on 16 vCPUs (AMD EPYC), summing to 7.0 min.", "Together these used 3.9 vCPU-hours.", "These runs were for 4 cuts of its faces together."]}}